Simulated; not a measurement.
{"material": "amorphous Ge₃₂Sb₁₅Te₅₃", "nominal_atomic_percent": {"Ge": 32.0, "Sb": 15.0, "Te": 53.0}, "how_its_cells_were_made": "A learned potential (a NEP) cooled 6 melts of about 100 atoms (starting temperature 1200 K) at 0.7 to 2.1 K/ps, under 0.3 GPa, and another, PET-MAD, annealed them. VASP, in r²SCAN+rVV10 without spin, then relaxed each glass's atoms and volume at 0 K. The melts were cooled under a load, which was chosen to bring six trial glasses near their measured densities. So fast a quench leaves more disorder than a real glass has, and the composition may really crystallise or unmix.", "cell": "Number 5 of 6. One cell's values scatter about the glass's.", "atoms_in_the_cell": {"Ge": 32, "Sb": 14, "Te": 52}, "structure": {"method": "A learned potential's quench, last relaxed in r²SCAN+rVV10 by our DFT code.", "cubic_cell_side_angstrom": 14.648, "positions_angstrom": {"Ge": [[9.31, 7.87, 14.53], [8.81, 13.39, 1.54], [7.21, 13.86, 8.89], [2.21, 1.1, 8.5], [13.21, 0.95, 11.24], [2.6, 5.38, 0.13], [12.49, 8.9, 12.19], [13.42, 2.32, 8.64], [6.08, 11.83, 5.61], [9.88, 3.02, 8.62], [7.8, 10.63, 4.14], [8.37, 4.98, 7.36], [5.43, 8.26, 6.95], [8.94, 0.22, 5.6], [2.51, 7.17, 8.76], [12.79, 7.28, 14.16], [2.01, 13.81, 12.09], [10.6, 9.81, 13.57], [1.75, 13.43, 5.25], [13.07, 13.12, 14.52], [5.31, 13.71, 10.68], [13.23, 3.28, 14.37], [9.1, 5.32, 11.81], [3.71, 7.04, 1.75], [1.36, 0.86, 1.7], [1.88, 11.54, 8.89], [11.34, 9.15, 5.29], [12.63, 1.43, 2.66], [4.57, 3.33, 3.15], [13.4, 5.37, 10.41], [9.71, 13.3, 9.72], [6.67, 6.19, 4.12]], "Sb": [[13.14, 8.93, 1.65], [0.95, 4.55, 6.13], [2.09, 10.63, 1.29], [2.49, 7.98, 12.38], [9.03, 2.73, 4.61], [4.77, 13.38, 2.7], [8.71, 1.24, 11.9], [12.68, 10.81, 8.94], [8.12, 8.66, 10.71], [2.86, 4.49, 8.32], [0.24, 8.09, 5.39], [9.33, 6.22, 3.96], [5.36, 1.09, 14.07], [8.81, 3.01, 1.61]], "Te": [[0.81, 3.57, 10.17], [10.67, 0.34, 7.69], [6.06, 5.32, 1.73], [14.02, 12.31, 6.84], [3.7, 5.46, 12.43], [1.14, 8.04, 2.38], [2.98, 0.91, 4.07], [9.06, 7.57, 6.39], [9.07, 8.56, 2.37], [13.9, 10.7, 4.57], [5.85, 4.72, 6.13], [4.21, 9.17, 14.61], [0.41, 14.1, 9.75], [11.04, 11.47, 0.95], [10.84, 1.16, 0.75], [0.32, 7.67, 10.1], [11.78, 2.58, 4.84], [2.67, 5.19, 4.02], [4.41, 8.19, 10.28], [3.29, 13.43, 7.5], [10.68, 7.4, 10.71], [11.8, 13.37, 11.74], [6.36, 14.49, 6.28], [6.79, 13.53, 12.91], [7.14, 7.41, 13.15], [12.51, 7.01, 3.92], [3.23, 2.93, 0.73], [14.4, 3.3, 2.16], [3.78, 1.16, 11.36], [3.47, 11.41, 4.38], [7.23, 1.82, 9.53], [7.28, 5.61, 9.7], [10.84, 3.18, 11.23], [12.74, 8.34, 7.49], [13.88, 13.75, 2.64], [0.35, 1.7, 6.47], [14.64, 10.77, 14.03], [6.28, 10.67, 7.89], [6.83, 11.39, 1.71], [7.22, 3.21, 13.33], [2.72, 9.16, 7.01], [3.14, 13.43, 0.37], [6.88, 1.02, 2.17], [10.03, 11.11, 8.14], [10.76, 5.65, 14.6], [5.57, 8.58, 4.27], [12.31, 4.73, 7.91], [9.84, 12.92, 4.08], [0.11, 5.56, 13.61], [8.87, 11.02, 12.1], [3.61, 11.69, 11.08], [0.08, 1.12, 13.53]]}}, "density": {"method": "The volume that VASP's r²SCAN+rVV10 gave after the learned potential's quench.", "known_error": "It was about 4% under the measured density in 32 chalcogenide glasses and films.", "g_per_cm3": 5.63}, "thermal_conductivity": {"method": "Calculated by the harmonic theory of Allen and Feldman, in r²SCAN+rVV10 without spin, by our plane-wave PAW DFT code. That relaxed the cell's atoms again at its volume, to 0.003 eV/Å, and found its force constants by perturbation theory, at 300 eV and Γ. They were interpolated to 4×4×4 wavevectors, with the long-ranged forces of the Born charges. A mode's diffusivity sums its couplings to the others by the heat flux, and we gave that sum's delta function a Gaussian's standard deviation of 0.31 meV, which is four spacings of the lower half of the modes. The modes have Bose–Einstein statistics, and the structure is frozen at every temperature. Anharmonicity, the long free paths of sound waves, any electrons' heat and a film's interfaces are left out.", "known_error": "It usually reads low, and it failed its check on changes. For about 35 chalcogenide glasses and films at room temperature, it gave a median of about 0.75 of the measured value, and 0.6 to 1.15 for eight in ten. Most bulk selenides read about 0.7, as did Ge₂Sb₂Te₅, the best-measured film, while one laboratory's films and two Te-rich glasses mostly read high. It followed the changes among bulk Ge–Ga–Se glasses, but among like tellurides it did worse than assuming none. Other temperatures are unchecked, and many such glasses soften or crystallise below 600 K.", "at_300_k_w_per_m_k": 0.174, "along_x_y_and_z_at_300_k_w_per_m_k": [0.186, 0.17, 0.166], "by_temperature_w_per_m_k": {"100 K": 0.161, "150 K": 0.169, "200 K": 0.172, "250 K": 0.173, "300 K": 0.174, "400 K": 0.175, "500 K": 0.175, "600 K": 0.175}}, "dielectric_response": {"method": "Perturbation theory in r²SCAN+rVV10 by our DFT code, on one shifted k-point, with the ions' part from the harmonic modes at Γ. One soft mode can dominate that part in a cell.", "known_error": "These weren't checked against measurements, and defect levels in a quenched cell's gap can inflate them. In 99 chalcogenide cells the electronic constant was a median 6% above that of a method in VASP, and the static one 9%. In this cell, the program warned that the k-points may be too few for this response.", "electronic_dielectric_constant": 22.2, "static_dielectric_constant": 44.1, "mean_born_charges_e": {"Ge": 2.39, "Sb": 2.79, "Te": -2.22}}, "notes_on_the_results": {"remarks": ["4 of the 6 melts showed Bragg peaks at first, and ended amorphous only when cooled again, faster."]}, "run_times": ["r²SCAN+rVV10 relaxation, perturbation theory with a field and Allen–Feldman sums in our DFT code (98 atoms): 1,180 s on 16 vCPUs (AMD EPYC)."]}